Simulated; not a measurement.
{"formula": "Ni2Ge", "space_group": "P6_3/mmc", "property": "orbital make-up of the electronic states", "method": {"name": "r²SCAN, with Löwdin's projections of the states", "program": "our DFT code", "known_error": "In our tests on 61 crystals, our DFT code and VASP agreed within 0.05 eV on a centre and 1 point on a share nine times in ten, but another choice of orbitals often changes a share by 10 to 60% of itself, and typically moves a centre by 0.1 eV, or by 0.3 for an early metal's d and 0.7 for a metal's p."}, "notes": ["Our DFT code projects the states on free atoms' orbitals, made orthogonal by Löwdin's method, and our own script averages over energy, so counts and shares are approximate.", "A shell's centre is the mean energy of the middle 80% of its filled states, over all its element's atoms, and its marks are the means around their 10% and 90% points. Its count includes its share of the bonds, so a formally empty shell has one too.", "Energies are from the Fermi level, and states are counted down to −12 eV, or −17 for Ge 4s and Ge 4p. A shell may have gaps between its marks, so its centre is a mean and needn't be a level. Weight in a distant band can pull a mark far out, and the centre too.", "Densities of states are of both spins, and are converged to about 5%, except beside narrow peaks and in dips. Those at the Fermi level are averaged over about 0.1 eV, so beside a steep edge they take in its tail.", "The rest of the states lies in shells that aren't named, such as most elements' outer s, or in no orbital, as between the atoms. Most metals' empty p shells aren't projected on, so their neighbours' counts and shares take in part of that weight.", "The remaining notes are on the crystal's structure and ground state.", "A real form can lie above another if it is made at high pressure or temperature. DFT can also misrank two forms, as r²SCAN puts rutile above anatase, and hcp Co above bcc."], "caution": "The crystal's structure or ground state is in some doubt; see the notes after the results.", "structure": {"cell": {"a": 3.979, "c": 5.034}, "sites": [["Ni", "2a", 0, 0, 0], ["Ni", "2c", "1/3", "2/3", 0.25], ["Ge", "2d", "1/3", "2/3", 0.75]], "relaxed_in": "r²SCAN", "starting_structure": "a calculated one from the Materials Project"}, "values": {"filled_shells": {"Ni 3d": {"electrons_per_atom": 8.9, "centre_eV": -2.15, "lower_mark_eV": -4.2, "upper_mark_eV": -0.9}, "Ge 4s": {"electrons_per_atom": 1.5, "centre_eV": -10.08, "lower_mark_eV": -12.0, "upper_mark_eV": -5.6}, "Ge 4p": {"electrons_per_atom": 3.1, "centre_eV": -4.81, "lower_mark_eV": -7.6, "upper_mark_eV": -1.8}}, "states_at_the_fermi_level_per_eV_per_atom": 0.6, "mean_states_per_eV_per_atom_in_ranges_from_the_fermi_level": {"−1.5 to 0 eV": 1.51, "−0.3 to 0 eV": 0.67, "0 to 0.3 eV": 0.47, "0 to 1.5 eV": 0.36}, "shares_at_the_fermi_level_percent": {"Ni 3d": 76, "Ge 4p": 17, "Ge 4s": 2, "the rest": 5}, "states_at_the_fermi_level_per_eV_per_atom_of_its_element": {"Ni 3d": 0.68, "Ge 4s": 0.038, "Ge 4p": 0.31}}, "ground_state": {"method": "r²SCAN", "program": "our DFT code", "energy_above_hull_meV_per_atom": 33, "magnetic_order": "none"}, "notes_on_the_results": {"notes": ["Within 1.5 eV of the Fermi level the density of states, per eV and atom and averaged over about 0.1 eV, is highest (3.70) at −1.30 eV. It stays above half of that from −1.58 to −1.07 eV. Within 1.5 eV of the Fermi level it is lowest (0.28) at +0.75 eV.", "The remaining notes are on the crystal's structure and ground state.", "Another structure of this formula, one from the Materials Project in space group Pnma, lies 30 meV per atom below the crystal."]}, "run_times": {"this_property": ["Our DFT code, r²SCAN single point with density of states (6 atoms, 700 k-points, 4,693-point k-mesh for the density of states): 22 s on 4 vCPUs (AMD EPYC)."]}}